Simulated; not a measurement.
{"material": "amorphous Hf₇₀Sr₁₉Zr₁₁ oxide", "nominal_atomic_percent": {"Hf": 24.91, "O": 64.41, "Sr": 6.76, "Zr": 3.91}, "how_its_cells_were_made": "The learned potential PET-MAD-S 1.6 cooled 6 melts of about 101 atoms (starting temperature 4000 to 4500 K) at 88 to 99 K/ps, with its pressure corrected to DFT's, to 45% of their starting temperature, and then to 300 K in a few ps. VASP, in r²SCAN+rVV10 without spin, then relaxed each glass's atoms and volume at 0 K. Springs kept the hot anions from pairing. So fast a quench leaves more disorder than a real glass has, and the composition may really crystallise or unmix.", "cells": 6, "density": {"method": "The volume that VASP's r²SCAN+rVV10 gave after the learned potential's quench.", "known_error": "It was 4% from the measured density (root mean square) in 45 oxide glasses and dense films.", "g_per_cm3": 7.83}, "thermal_conductivity": {"method": "Calculated by the harmonic theory of Allen and Feldman, in r²SCAN+rVV10 without spin, by our plane-wave PAW DFT code. That relaxed each cell's atoms again at its volume, to 0.003 eV/Å, and found its force constants by perturbation theory, at 500 eV and Γ. They were interpolated to 4×4×4 wavevectors, with the long-ranged forces of the Born charges. A mode's diffusivity sums its couplings to the others by the heat flux, and we gave that sum's delta function a Gaussian's standard deviation of 1 to 1.1 meV, which is four spacings of the lower half of the modes. The modes have Bose–Einstein statistics, and the structure is frozen at every temperature. Anharmonicity, the long free paths of sound waves, any electrons' heat and a film's interfaces are left out.", "known_error": "It usually reads low, and it failed its check on films. For about 55 bulk oxide glasses at room temperature, it gave a median 0.8 of the measured value, and 0.65 to 1.1 for eight in ten. About a quarter of those were measured as diffusivities, which we multiplied by our own heat capacities. For 19 oxide and nitride films the median was 0.8 too, but that range was 0.5 to 1.6, and it predicted the changes between one laboratory's films no better than assuming none. In–Zn and In–Ga–Zn oxides read 0.45 to 0.75, and no oxide of Hf or Zr could be checked. Other temperatures are nearly unchecked, and the cold values can be much lower still, as Si₃N₄'s was at 100 K.", "numerical_tests": "In tests on three to fourteen oxide cells each, other k-points, a higher cutoff or HSE06 moved the value at 300 K by under 2%. Twice the atoms moved Al₂O₃'s by 2%, and SiO₂'s by −1 ± 8%. VASP's force constants, with our own sum, agreed within 3% in two cells.", "cautions": ["Some of these results are doubtful; see the notes after them."], "at_300_k_w_per_m_k": 0.752, "its_standard_error_over_the_cells": 0.01, "by_cell_at_300_k_w_per_m_k": {"1": 0.73, "2": 0.764, "3": 0.72, "4": 0.782, "5": 0.78, "6": 0.734}, "thermal_diffusivity_at_300_k_mm2_per_s": 0.319, "by_temperature_w_per_m_k": {"100 K": 0.395, "150 K": 0.53, "200 K": 0.629, "250 K": 0.701, "300 K": 0.752, "400 K": 0.815, "500 K": 0.85, "600 K": 0.871}, "notes_on_the_results": {"cautions": ["In cell 6, some interpolated modes away from Γ are imaginary, and are left out."]}}, "minimum_thermal_conductivity": {"method": "Cahill and Pohl's formula, for comparison, with the speeds of sound from Voigt's averages of VASP's r²SCAN+rVV10 elastic constants. For those a learned potential proposed how the ions follow a strain.", "known_error": "For about 75 oxides and nitrides, the value at 300 K was a median 1.0 times the measured one, and 0.7 to 1.6 for eight in ten. Such cells' Young's moduli average about a fifth under the measured ones, so the speeds are probably a tenth low.", "longitudinal_and_transverse_speeds_km_per_s": [4.61, 2.38], "at_300_k_w_per_m_k": 0.84, "at_high_temperature_w_per_m_k": 0.91}, "thermodynamics": {"method": "Our harmonic sums over the same r²SCAN+rVV10 modes of our DFT code, at constant volume.", "known_error": "They weren't checked against measurements. They leave out anharmonicity, expansion, the glass transition and the configurational entropy.", "heat_capacity_j_per_g_k": {"100 K": 0.135, "150 K": 0.196, "200 K": 0.242, "250 K": 0.277, "300 K": 0.301, "400 K": 0.333, "500 K": 0.35, "600 K": 0.361}, "vibrational_entropy_at_300_k_j_per_k_and_mole_of_atoms": 21.7, "zero_point_energy_mev_per_atom": 64.0}, "vibrations": {"method": "Our sums over the same harmonic r²SCAN+rVV10 modes and Allen–Feldman diffusivities of our DFT code, with the cells pooled. A participation ratio is 1 where all atoms share a mode's energy equally.", "known_error": "They weren't checked against measurements. In four cells of various glasses, VASP's wavenumbers agreed within about 5 cm⁻¹ (root mean square). So small a cell describes the lowest band poorly, and overstates a localised mode's participation ratio.", "columns": ["per cent of the modes", "their mean diffusivity in mm²/s", "per cent of the conductivity at 300 K", "their mean participation ratio at Γ", "per cent of the infrared intensity at Γ, by the Born charges of every cell"], "by_wavenumber_per_cm": {"0 to 50": [2.2, 0.748, 6.7, 0.19, 0.1], "50 to 100": [9.3, 0.453, 16.9, 0.25, 0.9], "100 to 150": [11.4, 0.37, 16.5, 0.28, 1.7], "150 to 200": [9.7, 0.32, 11.8, 0.33, 3.2], "200 to 250": [8.4, 0.234, 7.3, 0.35, 5.1], "250 to 300": [7.1, 0.25, 6.2, 0.33, 10.4], "300 to 350": [6.4, 0.265, 5.6, 0.31, 15.2], "350 to 400": [6.7, 0.277, 5.7, 0.31, 14.1], "400 to 450": [6.9, 0.289, 5.8, 0.3, 12.9], "450 to 500": [6.6, 0.283, 5.0, 0.29, 10.7], "500 to 550": [6.3, 0.258, 4.0, 0.28, 8.3], "550 to 600": [5.6, 0.264, 3.3, 0.25, 6.6], "600 to 650": [3.7, 0.234, 1.7, 0.22, 4.5], "650 to 700": [2.7, 0.28, 1.3, 0.25, 1.8], "700 to 750": [3.1, 0.263, 1.3, 0.2, 2.1], "750 to 800": [2.5, 0.166, 0.6, 0.14, 1.2], "800 to 850": [1.2, 0.062, 0.1, 0.06, 0.7], "850 to 900": [0.2, 0.074, 0.0, 0.04, 0.3]}}, "dielectric_response": {"method": "Perturbation theory in r²SCAN+rVV10 by our DFT code, on a shifted 2×2×2 mesh, with the ions' part from the harmonic modes at Γ. One soft mode can dominate that part in a cell, so these are medians over every cell.", "known_error": "These weren't themselves checked against measurements. In 356 oxide cells both constants were a median 2% above those of a method in VASP, whose static constant erred by about 25% against measured oxides. That one was 1.6 to 1.8 times too high for five of nine films with much La or Zr, and only 0.4 to 0.6 of the four highest measured constants, those of Nb₂O₅, SrTa₂O₆, LaLuO₃ and a bismuth borate.", "electronic_dielectric_constant": 4.04, "static_dielectric_constant": 17.8, "mean_born_charges_e": {"Hf": 4.85, "O": -2.45, "Sr": 2.6, "Zr": 4.97}}, "run_times": ["r²SCAN+rVV10 relaxation, perturbation theory with a field and Allen–Feldman sums in our DFT code, 6 runs (99 to 101 atoms): 871 to 984 s each on 16 vCPUs (AMD EPYC)."]}